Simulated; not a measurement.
{"conductor": "Ir (fcc)", "boundary": "Σ33 (714)[11-2] symmetric tilt boundary", "disorientation_deg": 33.6, "series": ["The resistance of grain boundaries in Ir (fcc): symmetric tilt about [11-2]", "The resistance of the Σ33 (714)[11-2] symmetric tilt boundary in cubic conductors"], "method": "Landauer transmission at zero bias between two semi-infinite perfect crystals, from plane-wave PAW DFT in our DFT code, in r²SCAN, PBEsol, LAK (the meta-GGA of Lebeda, Aschebrock and Kümmel) and PBEsol+SOC (with spin–orbit coupling), all on one structure. The junction's potential comes from a slab of 201 atoms, with about 15 Å or more of each crystal, k-points that span 38 Å or more, a Gaussian smearing of 0.1 eV and no search for lower electronic states. The program then solved that slab again with Fermi–Dirac occupations at 300 K, on k-points that it chose for an error of 1% in the resistance (140 inequivalent ones in r²SCAN, where the table of runs counts the first run's). Each crystal's potential comes from a bulk run of its own. The plane waves fade out smoothly around 570 eV in r²SCAN, 330 eV in PBEsol, 570 eV in LAK and 330 eV in PBEsol+SOC. The conductance per area, G, is averaged over the electrons' energies at 300 K, with the atoms at rest, and is summed over 214 inequivalent k-points in r²SCAN, which the program refined. With G₁ and G₂ the perfect crystals' ballistic conductances, the specific resistance is 1/G − (1/G₁ + 1/G₂)/2, a formula that takes the arriving electrons' directions to be randomised. 1 fΩ m² is 10⁻¹⁵ Ω m².", "structure_found_by": "The clean boundary is flat, ordered and at 0 K. 4,187 trials on interatomic potentials, ranked by the learned potential PET-MAD, proposed its forms. r²SCAN relaxed the best in a periodic bicrystal, whose boundaries are about 12 Å apart, and this is the lowest that ended soundly, or the simplest that ties with it. It was then set between two perfect crystals at r²SCAN's lattice, which were held at the offset of that bicrystal's grains, and r²SCAN relaxed the 18 Å between them again, in a slab with about 7 Å or more of each.", "tests": "On 15 ordered grain boundaries in 11 conductors, 25 Å of each crystal in the slab changed the resistance by at most 0.5%. Relaxing a region about 10 Å thicker around each of those boundaries changed its resistance by at most 2%. As a second code, SIESTA with TBtrans repeated 200 of our smaller ordered boundaries in PBEsol, on the same structures and by the same formula. Of those, 95 had a guest, and 183 were drawn at random. It gave no result on 2 more. Our DFT code's whole resistance differed from SIESTA's by a median 1.3%, and by at most 20%.", "lab_check": "This method missed its lab check. As a share of what measured polycrystals show for each boundary crossed, which is itself uncertain by up to twofold, the median resistance of clean coincidence boundaries was about 90% in Al, 20% in Cu and 20% in Ni. Against less certain measurements it was about 50% in Au and 80% in Mo. Aluminium's coherent twin resisted 9 times as much as in its one measurement, in each of two programs. Earlier studies by this method missed too, as real boundaries in bulk metals resisted more than the calculated ones.", "doubts": ["Some of these results are doubtful; see the notes after them."], "results": {"r²SCAN": {"specific_resistance_fOhm_m2": 0.543, "conductance_per_fOhm_m2": 0.9681, "perfect_crystal's_ballistic_conductance_per_fOhm_m2": 2.04, "percent_of_channels_reflected": 52.6, "program's_estimate_of_the_k_sum's_error_in_the_conductance_percent": 0.8}, "PBEsol": {"specific_resistance_fOhm_m2": 0.535, "conductance_per_fOhm_m2": 0.9786, "perfect_crystal's_ballistic_conductance_per_fOhm_m2": 2.06, "percent_of_channels_reflected": 52.4, "program's_estimate_of_the_k_sum's_error_in_the_conductance_percent": 0.8}, "LAK": {"specific_resistance_fOhm_m2": 0.568, "conductance_per_fOhm_m2": 0.939, "perfect_crystal's_ballistic_conductance_per_fOhm_m2": 2.01, "percent_of_channels_reflected": 53.3, "program's_estimate_of_the_k_sum's_error_in_the_conductance_percent": 0.8}, "PBEsol+SOC": {"specific_resistance_fOhm_m2": 0.564, "conductance_per_fOhm_m2": 0.9284, "perfect_crystal's_ballistic_conductance_per_fOhm_m2": 1.95, "percent_of_channels_reflected": 52.4, "program's_estimate_of_the_k_sum's_error_in_the_conductance_percent": 0.8}}, "range_across_methods_as_percent_of_their_mean": 5.8, "resistivity_that_one_such_boundary_across_a_line_every_10_nm_would_add_uOhm_cm": {"r²SCAN": 5.43, "PBEsol": 5.35, "LAK": 5.68, "PBEsol+SOC": 5.64}, "copper_calculated_likewise": {"boundary": "Σ33 (714)[11-2] symmetric tilt boundary", "specific_resistance_fOhm_m2": {"r²SCAN": 0.128, "PBEsol": 0.127, "LAK": 0.133}, "this_boundary's_over_that": {"r²SCAN": 4.2, "PBEsol": 4.2, "LAK": 4.3}}, "the_boundary": {"about": "In r²SCAN, for the clean boundary in the periodic bicrystal. A bond joins atoms within 3.28 Å. An atom is disturbed if its neighbours lie, as a root mean square, over a tenth of the shortest bond from their places in either grain.", "lattice_constants_A": [3.845, 3.845, 3.845], "energy_J_m2": 1.909, "excess_volume_A3_per_A2": 0.41, "repeat's_area_A2": 60.1, "the_boundary's_plane_is": "no mirror or glide plane", "disturbed_atoms_per_nm2": 35.0, "net_bonds_missing_per_nm2": 23.3, "shortest_distances_A": {"bicrystal": {"Ir–Ir": 2.39}, "bulk": {"Ir–Ir": 2.72}}}, "its_electrons": {"method": "r²SCAN", "percent_reflected_at_0.15_eV_below_the_Fermi_level_at_it_and_0.15_eV_above": [53, 53, 52], "least_and_most_Bader_charge_e": {"between_the_crystals": {"Ir": [-0.05, 0.04]}, "in_the_lower_crystal": {"Ir": 0.0}}}, "structure": {"repeat_in_the_plane_A": [[4.7091, 0.0, 0.0], [0.0, 12.7524, 0.0]], "lower_crystal": {"fills_the_heights_below_A": 2.937, "vectors_A": [[4.7091, 0.0, 0.0], [0.0, 12.7524, 0.0], [0.7849, -4.6372, 0.2366]], "atoms_A": [["Ir", 3.716, 5.822, 5.895]]}, "atoms_between_A": [["Ir", 3.719, 10.457, 3.058], ["Ir", 4.508, 5.831, 3.29], ["Ir", 0.577, 1.184, 3.528], ["Ir", 1.367, 9.307, 3.778], ["Ir", 2.156, 4.669, 3.994], ["Ir", 2.929, 0.017, 4.252], ["Ir", 3.725, 8.148, 4.491], ["Ir", 4.505, 3.513, 4.707], ["Ir", 0.575, 11.617, 4.943], ["Ir", 1.375, 6.995, 5.173], ["Ir", 2.159, 2.35, 5.381], ["Ir", 2.932, 10.459, 5.686], ["Ir", 3.719, 5.831, 5.897], ["Ir", 4.502, 1.171, 6.121], ["Ir", 0.592, 9.321, 6.395], ["Ir", 1.378, 4.68, 6.581], ["Ir", 2.146, 0.013, 6.849], ["Ir", 2.94, 8.149, 7.095], ["Ir", 3.716, 3.497, 7.298], ["Ir", 4.499, 11.618, 7.582], ["Ir", 0.585, 6.993, 7.767], ["Ir", 1.387, 2.323, 7.936], ["Ir", 2.156, 10.468, 8.322], ["Ir", 2.926, 5.844, 8.513], ["Ir", 3.702, 1.162, 8.725], ["Ir", 4.512, 9.33, 9.016], ["Ir", 0.594, 4.669, 9.125], ["Ir", 1.357, 0.027, 9.495], ["Ir", 2.125, 8.156, 9.726], ["Ir", 2.875, 3.446, 9.903], ["Ir", 3.719, 11.647, 10.242], ["Ir", 4.538, 6.999, 10.31], ["Ir", 0.57, 2.345, 10.392], ["Ir", 1.365, 10.492, 10.954], ["Ir", 2.126, 5.853, 11.194], ["Ir", 4.44, 4.672, 11.563], ["Ir", 3.67, 9.276, 11.569], ["Ir", 2.652, 1.15, 11.639], ["Ir", 0.141, 2.342, 12.739], ["Ir", 4.079, 6.961, 12.812], ["Ir", 3.267, 11.55, 12.845], ["Ir", 2.55, 3.513, 13.119], ["Ir", 1.767, 8.103, 13.324], ["Ir", 0.987, 12.713, 13.597], ["Ir", 0.232, 4.631, 14.027], ["Ir", 4.156, 9.269, 14.111], ["Ir", 3.309, 1.076, 14.309], ["Ir", 2.526, 5.792, 14.598], ["Ir", 1.756, 10.396, 14.775], ["Ir", 1.016, 2.28, 15.135], ["Ir", 0.222, 6.953, 15.312], ["Ir", 4.12, 11.573, 15.471], ["Ir", 3.33, 3.461, 15.783], ["Ir", 2.567, 8.109, 15.983], ["Ir", 1.773, 12.704, 16.227], ["Ir", 1.001, 4.606, 16.535], ["Ir", 0.205, 9.273, 16.709], ["Ir", 4.127, 1.124, 16.947], ["Ir", 3.354, 5.781, 17.196], ["Ir", 2.56, 10.412, 17.406], ["Ir", 1.783, 2.3, 17.685], ["Ir", 1.005, 6.95, 17.9], ["Ir", 0.204, 11.568, 18.131], ["Ir", 4.129, 3.448, 18.383], ["Ir", 3.348, 8.096, 18.595], ["Ir", 2.559, 12.735, 18.827], ["Ir", 1.788, 4.62, 19.109], ["Ir", 0.998, 9.258, 19.325], ["Ir", 0.207, 1.132, 19.563], ["Ir", 4.136, 5.776, 19.781], ["Ir", 3.346, 10.412, 20.005], ["Ir", 2.567, 2.294, 20.273], ["Ir", 1.783, 6.935, 20.508], ["Ir", 0.992, 11.571, 20.739], ["Ir", 0.212, 3.457, 20.981]], "upper_crystal": {"fills_the_heights_above_A": 21.092, "vectors_A": [[-4.7091, 0.0, 0.0], [0.0, -12.7524, 0.0], [-0.7849, 4.6372, 0.2366]], "atoms_A": [["Ir", 0.993, 6.931, 17.897]]}}, "notes_on_the_results": {"doubts": ["In PBEsol+SOC: the program didn't reach its target for the k-points."]}, "run_times": ["r²SCAN relaxation between two leads, in our DFT code (135 atoms): 26 s on one H200.", "r²SCAN transmission in our DFT code (201 atoms): 5,911 s on one H200.", "PBEsol transmission in our DFT code (201 atoms): 1,046 s on one H200.", "LAK transmission in our DFT code (201 atoms): 5,831 s on one H200.", "PBEsol+SOC transmission in our DFT code (201 atoms): 3,590 s on one H200."]}